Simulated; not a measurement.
{"subject": "A step of wet etching: the Sn–O bond of Sn(OH)₃–OSn(OH)₃, attacked in water by H₃O⁺ (hydrolysis), with no further water molecules", "context": "The cluster is a free molecule that stands for one site of SnO₂, with no lattice to hold it. A metal starts with at most four neighbours here, fewer than it has in many solids, and so may react far more easily than its film. Its levels include its uptake of water, which is taken to be fast, so they aren't like for like with a nonmetal's. It can take up only the case's own few waters, which it shares with any second metal, so it may still have too few. The etchant is met in acid baths. Clusters and etchants are crossed systematically, so this needn't be a workable etch, and one step's rate isn't a film's etch rate.", "cluster_smiles": "[OH][Sn]([OH])([OH])[O:2][Sn:1]([OH])([OH])[OH]", "etchant_smiles": "[OH3+:3]", "numbered_atoms": "1 is the centre, 2 leaves it, and 3 or an atom like it attacks. Protons on N, O, S and halogens are free to move, so the names are of the starting forms.", "total_charge": 1, "method": {"search": "A learned potential (OrbMol-v2), with a correction for the solvent that we fitted to DFT, searched at random for the complexes, intermediates and saddles, with protons passing directly or by way of the other molecules. It kept only paths on which the named etchant breaks the named bond, though a water may bind the centre too, and which leave the cluster's other bonds whole. So an attack by another of the molecules, on another bond or on a capping group may be faster. It also left out structures with a further bridge to a metal, which can be much lower. Most of that search ran on a quicker network that we taught to copy the potential, which then refined the lowest. A second search tried more of the waters on each metal, and other ways of sharing them and their protons, at the minima and saddles of the likelier paths, and a third did so again at those that then seemed to decide the barrier. DFT converged those that seemed clearly lower, and ωB97M-V chose among them. B3LYP-D4 binds each of a metal's ligands about 10 kJ/mol more weakly than ωB97M-V. That, and its liking for H₃O⁺, were then allowed for in choosing those forms, the paths and the side wells. All structures are closed shells, so no path by way of radicals, or of the solid's own electrons and holes, was searched.", "structures_and_vibrations": "B3LYP-D4 in PySCF, in a C-PCM continuum of water with SMD's radii (but at least 2 Å for metals), then converged the lowest candidates, followed each saddle downhill to both its ends by relaxations in short steps, and gave the vibrations, by differences of its forces. Its basis is def2-SVP on H to F, and def2-TZVP on heavier atoms without the main groups' f functions, with diffuse functions on N, chalcogens and halogens. Every structure, vibration and energy here is from DFT or beyond. ", "energies": "Final energies are single points by PySCF, in the def2-TZVPD basis with density fitting, in SMD's continuum of water at 25 °C, with SMD18's radii for Br and I and at least 2 Å for each metal. Elements past Kr have def2's scalar-relativistic core potentials, and there is no other relativity, no spin–orbit coupling and no counterpoise correction. The second continuum is C-PCM, with 1.2 times the van der Waals radii (1.32 Å for H, and at least 2.4 Å for metals) and no surface tensions. The values in a vacuum are on the same structures. There most ions with two or more negative charges don't bind their last electrons, which only the basis holds in. CCSD(T) is a composite estimate of its basis limit in a vacuum, with ωB97M-V's solvation energy added: Hartree–Fock in quadruple zeta, MP2's correlation extrapolated from triple and quadruple zeta (both by PySCF), and Psi4's DLPNO-CCSD(T) less its local MP2 in triple zeta, with its normal cut-offs, but for a tight one on pairs and looser ones on triples. The bases are jun-cc-pV(n+d)Z for H, B to F and Al to Cl, cc-pwCVnZ for the d block, and aug-cc-pwCVnZ less its highest diffuse shell for the heavier p block, with core potentials from Cu on. The d block's outer cores and the heavier p block's d shells are correlated, and other cores are frozen. On 14 small reactions of ours, the local approximation was 0.014 eV (0.6% of their mean size) from canonical CCSD(T) on average, and at most 0.04 eV (3%), and bound every complex a little too weakly.", "charges_and_bond_orders": "Charges, Wiberg's bond orders (both in intrinsic atomic orbitals) and frontier levels are ωB97M-V's in SMD. Atoms are numbered by their lines in that point's own structure, and angles are in degrees.", "free_energies": "A free energy adds to each method's energy the zero-point and thermal terms of a rigid rotor and harmonic oscillator, with Grimme's free-rotor entropy for soft modes, at 1 mol/L. Each state is the lowest arrangement that was found for it, with no symmetry number or entropy of conformers, so values are for one bond. Changes of conformer and of hydrogen bonds, the moves of protons away from an intermediate's centre or within the reactants' and products' complexes, and a metal's uptake of water are all taken to be fast.", "barriers_and_rates": "The barrier is the largest rise in free energy along the path, from the separate reactants, their complex, or any intermediate that is reached before that rise's top. B3LYP-D4, with estimated thermal terms, judges which minima off the path are so reached. But where such a minimum seemed deep enough to raise the barrier, and its way in lay within about 30 kJ/mol of that top, ωB97M-V at 25 °C settles it for all methods. Every method's barrier is along the path that is lowest by ωB97M-V, which needn't be its own lowest. Rates are Eyring's, with no tunnelling or recrossing. The continuum is that of pure water at 25 °C at every temperature, which is a rough stand-in for a hot or concentrated bath, and its own entropy is counted in the energy. Bringing molecules together costs a gas's entropy here, so a barrier from the separate reactants probably grows too fast with temperature, by roughly 15 kJ/mol in 100 K, and these rates give no reliable activation energy."}, "known_errors": "These calculations missed their check against measurements, in every method. On 31 measured rates of molecules in water, ωB97M-V's barriers are 13 kJ/mol (17%) off on average, which is over a hundredfold in rate. It orders 49 of 53 clearly different pairs of molecules' rates rightly, but its differences are about as far off as the measured ones are large. Against 19 etch rates of Si, Ge and their compounds, each taken as one site's barrier, it's 27 kJ/mol (30%) off, and orders only 16 of 21 clear pairs rightly, so it doesn't predict selectivities. Its 22 activation energies are 30 kJ/mol (51%) too low on average. No molecule tested an oxidation, fluoride's attack on Si, or any bond of Si or Ge but Si–O, and nothing tested HfO₂, ZrO₂, a low-k film or any III–V compound but AlN. For metals, ωB97M-V's barriers are 15 kJ/mol (29%) too low on average for eight exchanges on dissolved Al and Ga. Against nine etch rates of metals' oxides they are 44 (54%) too low, and order only 8 of 14 clear pairs rightly. The continuum alone hydrates a small ion too weakly, so with few waters the separate reactants lie too high, by tens of kJ/mol where there are none, and the levels above them are too low. The barrier can still be much higher, with so little water to carry a proton or hydrate the group that leaves. Water's own path also runs in such a bath, so a barrier above water's doesn't mean that this etchant slows the step. In our own tests, three new searches in place of the one, with an earlier and less thorough way of following them up, moved 102 barriers by 4 kJ/mol (6%) on average, 13 of them by over 10, and by at most 26. Converging and vibrating the structures again in a triple-zeta basis on every atom moved 21 smaller cases' barriers by 1.2 kJ/mol (1.4%) on average, and by at most 4. The forces leave out the grid's response. Adding it, on a finer grid, moved 34 structures' free energies by 0.3 kJ/mol on average (0.4% of a typical barrier), and by at most 3.", "separate_reactants": {"about": "The zero of every level is the cluster alone at 1 mol/L, and the etchant together with its waters at 1 mol/L, each in the continuum. Its metal has taken up no more water there, so the other levels include any that it then binds.", "cluster": {"centre": "Sn6", "centre's_charge": 2.04, "centre's_neighbours": [{"atoms": "Sn6–O5", "group": "O(Sn), which leaves", "length_ang": 1.967, "bond_order": 0.71, "charge": -1.03, "hydrogen_bonds_accepted": 0}, {"atoms": "Sn6–O7", "group": "OH", "length_ang": 1.975, "bond_order": 0.72, "charge": -0.91, "hydrogen_bonds_accepted": 0, "angle_from_the_leaving_atom": 105}, {"atoms": "Sn6–O8", "group": "OH", "length_ang": 1.995, "bond_order": 0.66, "charge": -0.9, "hydrogen_bonds_accepted": 1, "angle_from_the_leaving_atom": 103}, {"atoms": "Sn6–O9", "group": "OH", "length_ang": 1.979, "bond_order": 0.71, "charge": -0.91, "hydrogen_bonds_accepted": 0, "angle_from_the_leaving_atom": 114}], "highest_filled_eV": -11.376, "lowest_empty_eV": -0.592}, "etchant_with_its_waters": {"molecules": "H₃O⁺", "highest_filled_eV": -15.674}}, "mechanism": "hydrolysis, in which the metal's uptake of water isn't counted as a step of its own", "lowest_path_found": [{"point": "the reactants' complex", "molecules": "Sn₂H₉O₈⁺", "free_energy_at_25_C_kJ_per_mol": {"ωB97M-V": -60.6, "PBE0-D3(BJ)": -60.7, "r²SCAN-D4": -63.0, "LC-ωPBE-D3(BJ)": -61.4, "ωB97M-V in C-PCM": -73.4}, "energy_without_thermal_terms_by_ωB97M-V_kJ_per_mol": -109.6, "centre": "Sn6", "centre's_charge": 2.03, "centre's_neighbours": [{"atoms": "Sn6–O5", "group": "O(Sn), which leaves", "length_ang": 1.964, "bond_order": 0.7, "charge": -1.02, "hydrogen_bonds_accepted": 0}, {"atoms": "Sn6–O7", "group": "OH₂", "length_ang": 2.217, "bond_order": 0.32, "charge": -0.69, "hydrogen_bonds_accepted": 0, "angle_from_the_leaving_atom": 85}, {"atoms": "Sn6–O8", "group": "OH", "length_ang": 1.974, "bond_order": 0.71, "charge": -0.91, "hydrogen_bonds_accepted": 0, "angle_from_the_leaving_atom": 118}, {"atoms": "Sn6–O9", "group": "OH", "length_ang": 1.973, "bond_order": 0.71, "charge": -0.91, "hydrogen_bonds_accepted": 0, "angle_from_the_leaving_atom": 121}, {"atoms": "Sn6–O10", "group": "OH₂", "length_ang": 2.181, "bond_order": 0.37, "charge": -0.71, "hydrogen_bonds_accepted": 0, "angle_from_the_leaving_atom": 96}]}, {"point": "saddle 1", "what": "Between the two ends of its descents, Sn6–O5 breaks and H17 moves from O10 to O1.", "unstable_mode_per_cm": "61i", "that_mode_mostly_changes": ["O5–Sn6"], "free_energy_at_25_C_kJ_per_mol": {"ωB97M-V": -9.8, "PBE0-D3(BJ)": -16.1, "r²SCAN-D4": -15.3, "LC-ωPBE-D3(BJ)": -10.4, "ωB97M-V in C-PCM": -14.0}, "energy_without_thermal_terms_by_ωB97M-V_kJ_per_mol": -54.6, "centre": "Sn6", "centre's_charge": 2.04, "centre's_neighbours": [{"atoms": "Sn6–O5", "group": "OH(Sn), which leaves", "length_ang": 3.046, "bond_order": 0.06, "charge": -0.87, "hydrogen_bonds_accepted": 0}, {"atoms": "Sn6–O7", "group": "OH", "length_ang": 1.988, "bond_order": 0.68, "charge": -0.87, "hydrogen_bonds_accepted": 1, "angle_from_the_leaving_atom": 77}, {"atoms": "Sn6–O8", "group": "OH", "length_ang": 1.979, "bond_order": 0.72, "charge": -0.91, "hydrogen_bonds_accepted": 0, "angle_from_the_leaving_atom": 168}, {"atoms": "Sn6–O9", "group": "OH", "length_ang": 1.97, "bond_order": 0.73, "charge": -0.9, "hydrogen_bonds_accepted": 0, "angle_from_the_leaving_atom": 69}, {"atoms": "Sn6–O10", "group": "OH", "length_ang": 2.006, "bond_order": 0.62, "charge": -0.84, "hydrogen_bonds_accepted": 1, "angle_from_the_leaving_atom": 78}], "other_changing_bonds": [{"atoms": "O1–H17", "length_ang": 1.049, "bond_order": 0.61}, {"atoms": "O10–H17", "length_ang": 1.471, "bond_order": 0.21}]}, {"point": "the products' complex", "molecules": "SnH₄O₄ + SnH₅O₄⁺", "free_energy_at_25_C_kJ_per_mol": {"ωB97M-V": -15.3, "PBE0-D3(BJ)": -26.1, "r²SCAN-D4": -20.9, "LC-ωPBE-D3(BJ)": -17.7, "ωB97M-V in C-PCM": -4.4}, "energy_without_thermal_terms_by_ωB97M-V_kJ_per_mol": -61.9, "centre": "Sn6", "centre's_charge": 2.06, "centre's_neighbours": [{"atoms": "Sn6–O5", "group": "OH(Sn), which leaves", "length_ang": 3.827, "bond_order": 0, "charge": -0.87, "hydrogen_bonds_accepted": 1}, {"atoms": "Sn6–O7", "group": "OH", "length_ang": 1.96, "bond_order": 0.76, "charge": -0.91, "hydrogen_bonds_accepted": 0}, {"atoms": "Sn6–O8", "group": "OH", "length_ang": 1.954, "bond_order": 0.79, "charge": -0.88, "hydrogen_bonds_accepted": 0}, {"atoms": "Sn6–O9", "group": "OH", "length_ang": 1.954, "bond_order": 0.78, "charge": -0.91, "hydrogen_bonds_accepted": 0}, {"atoms": "Sn6–O10", "group": "OH₂", "length_ang": 2.114, "bond_order": 0.42, "charge": -0.71, "hydrogen_bonds_accepted": 0}]}], "barrier": {"at_25_C_kJ_per_mol": {"ωB97M-V": 50.7, "PBE0-D3(BJ)": 44.6, "r²SCAN-D4": 47.7, "LC-ωPBE-D3(BJ)": 50.9, "ωB97M-V in C-PCM": 68.9}, "range_over_the_methods_kJ_per_mol": 24.3, "that_range_as_percent_of_ωB97M-V's_barrier": 48, "by_ωB97M-V_it_runs": "from the reactants' complex to saddle 1", "its_parts_by_ωB97M-V_kJ_per_mol": {"energy_in_a_vacuum": 73.0, "the_continuum": -18.0, "zero_point_energy": -6.0, "thermal_enthalpy": -2.3, "minus_T_times_entropy": 4.0}, "the_same_rise_by_the_structures'_B3LYP-D4_kJ_per_mol": 42.6}, "rates": [{"celsius": 25, "barrier_by_ωB97M-V_kJ_per_mol": 50.7, "log10_of_the_rate_per_second_with_1_mol_per_L_of_etchant": {"ωB97M-V": 3.9, "PBE0-D3(BJ)": 5.0, "r²SCAN-D4": 4.4, "LC-ωPBE-D3(BJ)": 3.9, "ωB97M-V in C-PCM": 0.7}}, {"celsius": 80, "barrier_by_ωB97M-V_kJ_per_mol": 51.5, "log10_of_the_rate_per_second_with_1_mol_per_L_of_etchant": {"ωB97M-V": 5.2, "PBE0-D3(BJ)": 6.2, "r²SCAN-D4": 5.7, "LC-ωPBE-D3(BJ)": 5.2, "ωB97M-V in C-PCM": 2.6}}, {"celsius": 160, "barrier_by_ωB97M-V_kJ_per_mol": 52.9, "log10_of_the_rate_per_second_with_1_mol_per_L_of_etchant": {"ωB97M-V": 6.6, "PBE0-D3(BJ)": 7.3, "r²SCAN-D4": 6.9, "LC-ωPBE-D3(BJ)": 6.6, "ωB97M-V in C-PCM": 4.4}}], "net_reaction": {"about": "That bond's reaction with the neutral reagent, between separate molecules in the continuum with no explicit water, each at 1 mol/L but for water, which is pure. Against eight measured equilibria, ωB97M-V's net reactions are 28 kJ/mol (109%) too favourable for the four in which HF replaces a borate's OH, and 6 (47%) off on average for the rest.", "smiles": "O + [OH][Sn]([OH])([OH])[O][Sn]([OH])([OH])[OH] >> [OH][Sn]([OH])([OH])[OH] + [OH][Sn]([OH])([OH])[OH]", "free_energy_at_25_C_kJ_per_mol": {"ωB97M-V": -12.3, "PBE0-D3(BJ)": -11.3, "r²SCAN-D4": -11.2, "LC-ωPBE-D3(BJ)": -11.4, "CCSD(T)": -8.0, "ωB97M-V in C-PCM": -9.2}, "energy_without_thermal_terms_by_ωB97M-V_kJ_per_mol": 21.3}, "starts_in_the_search": 10612, "series": ["M(OH)₃–OM(OH)₃, in which what changes is the element M", "Sn(OH)₃ bound to a metal through O, in which what changes is the group that leaves", "Sn(OH)₃–OSn(OH)₃ with each etchant"], "structures_ang": {"the separate cluster": ["O -0.421 2.334 -2.634", "Sn 0.180 0.632 -1.827", "O -1.184 -0.805 -1.900", "O 1.748 0.266 -2.974", "O 0.705 0.895 0.064", "Sn 0.072 -0.106 1.635", "O -0.636 1.274 2.857", "O -1.339 -1.302 0.886", "O 1.493 -1.067 2.622", "H -1.204 2.687 -2.177", "H -1.347 -1.128 -0.982", "H 2.152 -0.593 -2.761", "H -0.697 0.946 3.771", "H -1.331 -2.187 1.290", "H 1.810 -1.846 2.132"], "the reactants' complex": ["O 0.338 -3.204 -1.747", "Sn -0.676 -2.020 -0.536", "O -2.588 -2.486 -0.647", "O -0.216 -2.200 1.403", "O -0.359 -0.110 -0.887", "Sn 0.308 1.369 0.221", "O 0.078 2.597 -1.611", "O -1.023 2.542 1.087", "O 2.234 1.795 0.272", "O 0.598 0.181 2.027", "H 1.261 -2.910 -1.847", "H -2.877 -2.627 -1.565", "H 0.333 -2.980 1.599", "H 0.136 3.564 -1.498", "H -1.162 2.281 2.013", "H 2.496 2.360 -0.475", "H 1.495 0.220 2.404", "H 0.354 -0.800 1.918", "H -0.729 2.429 -2.132"], "saddle 1": ["O -1.872 0.380 -1.164", "Sn 0.000 0.819 -2.012", "O -0.318 1.873 -3.622", "O 0.847 -0.894 -2.401", "O 0.760 1.473 -0.309", "Sn 0.488 -0.729 1.777", "O 1.253 -1.679 0.208", "O 0.462 -1.870 3.394", "O 1.413 0.835 2.539", "O -1.402 -0.496 1.146", "H -2.475 -0.201 -1.663", "H -0.629 2.773 -3.413", "H 1.051 -1.301 -1.518", "H 2.183 -1.926 0.351", "H 0.049 -2.734 3.223", "H 1.576 1.497 1.845", "H -1.752 0.001 -0.194", "H -1.988 -0.131 1.832", "H 0.355 2.310 -0.019"], "the products' complex": ["O -0.755 -1.426 1.535", "Sn -1.576 -1.221 -0.255", "O -0.009 -1.316 -1.494", "O -2.885 -2.551 -0.878", "O -2.181 0.662 -0.097", "Sn 1.466 1.584 0.612", "O 1.309 0.323 2.104", "O 2.965 2.835 0.671", "O -0.129 2.515 -0.028", "O 1.864 0.348 -1.056", "H -0.482 -2.341 1.724", "H -0.250 -1.406 -2.433", "H -3.716 -2.498 -0.372", "H 0.569 -0.317 1.926", "H 3.723 2.480 1.169", "H -0.900 1.890 -0.054", "H 1.124 -0.347 -1.275", "H -2.858 0.901 -0.754", "H 2.723 -0.115 -1.045"]}, "run_times": ["search by a learned potential (OrbMol-v2) plus a model of solvation, 4 runs (15 to 19 atoms): 139 to 963 s each on 16 vCPUs (AMD EPYC).", "convergence of saddles, with the descents to their ends, by B3LYP-D4 in C-PCM water, in PySCF (19 atoms): 700 s on 8 vCPUs (AMD EPYC).", "relaxation of the lowest candidates by B3LYP-D4 in C-PCM water, in PySCF, 3 runs (15 to 19 atoms): 288 to 554 s each on 8 vCPUs (AMD EPYC).", "vibrations by B3LYP-D4 in C-PCM water, in PySCF, 4 runs (15 to 19 atoms): 254 to 605 s each on 16 vCPUs (AMD EPYC, Intel Xeon).", "def2-TZVPD single points in PySCF, in four functionals in SMD water, and in ωB97M-V also in C-PCM and a vacuum, 7 runs (3 to 19 atoms): 18 to 786 s each on 4 vCPUs (AMD EPYC, Intel Xeon).", "search by a learned potential (OrbMol-v2) plus a model of solvation, 3 runs (3 to 9 atoms): 10 to 143 s each on 4 vCPUs (AMD EPYC).", "relaxation of the lowest candidates by B3LYP-D4 in C-PCM water, in PySCF, 3 runs (3 to 9 atoms): 15 to 108 s each on 4 vCPUs (AMD EPYC).", "vibrations by B3LYP-D4 in C-PCM water, in PySCF, 3 runs (3 to 9 atoms): 7 to 149 s each on 4 vCPUs (AMD EPYC, Intel Xeon)."]}